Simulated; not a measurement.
{"formula": "KNO3", "space_group": "R3m", "property": "lattice thermal conductivity", "of": {"temperature_K": 300}, "method": {"name": "the phonons' Boltzmann equation with three-phonon, four-phonon and isotope scattering, and wave-like tunnelling between branches, on forces from r²SCAN", "program": "The DFT code, phono3py 4.13 and FourPhonon 1.3, with our own scripts for the force constants", "known_error": "In our tests near 300 K, some in PBEsol, crystals that were too anharmonic for this method or had imaginary modes came out at 0.3 to 4 times the measured value."}, "notes": ["Wavevectors q are in the reciprocal axes of the conventional cell.", "The remaining notes are on the crystal's structure and ground state.", "The gap in r²SCAN is typically 20 to 30% too narrow, by our tests."], "caution": "Some of these results are doubtful; see the notes after them.", "structure": {"cell": {"a": 5.446, "c": 8.827}, "sites": [["K", "3a", 0, 0, 0], ["N", "3a", 0, 0, 0.4362], ["O", "9b", 0.1329, 0.8671, 0.4348]], "relaxed_in": "r²SCAN", "starting_structure": "a measured one from the Crystallography Open Database"}, "values": {"conductivity_W_per_m_K": null}, "ground_state": {"method": "r²SCAN", "program": "dft", "energy_above_hull_meV_per_atom": 0, "magnetic_order": "none"}, "notes_on_the_results": {"notes": ["The conductivity isn't settled, since the calculation gives its phonons a mean width of 46.3% of their frequencies, counting none as over 100%, which is too wide for the method, whose limit is 8%. That width may be the method's error, since the crystal has stiff bonds, with phonons up to 1459 cm⁻¹, and where such bonds swing, as in a molecular ion, this method can overstate four-phonon scattering. Without four-phonon scattering, whose calculated rates are unsure once they are so high, the mean width would be 4.0%. The fitted force constants give no imaginary phonon.", "The solution itself came to 0.91 W/(m K), as a mean over directions. That and the figures below may be far off, and count as no values. In our tests, crystals that were too anharmonic mostly came out at 0.4 to 0.9 times their measured conductivities, but CuI at 4 times. The force constants were fitted to the forces in 166 randomly displaced supercells, with Born charges found by perturbation theory with r²SCAN.", "By direction, the solution came to 1.18 W/(m K) in the plane of a and b, and 0.38 along c.", "The heat capacity is 1.85 MJ/(m³ K). In displacements as large as classical thermal motion's, the cubic forces are 13% of the harmonic ones. The strongest bonds set that figure, which says little of a loosely held atom. Over all the modes, most of which carry little heat, the phonons' widths are on average 46.3% of their frequencies, and would be 4.0% without four-phonon scattering. Four-phonon collisions make 52% of the scattering of those that carry the heat.", "Half of the heat is carried by phonons below 51 cm⁻¹, and nine tenths below 94, in a spectrum that reaches 1459 and whose widest gap runs from 201 to 722. Half is carried by free paths of over 3.3 nm, in modes that hold 1.4% of the heat capacity. Half is carried by phonons that are faster than 2.8 km/s, and half by those that live longer than 1.0 ps. These medians follow whichever modes still carry the heat, so more scattering can raise them. Those figures are of the mean over directions. In the worst one, half of the heat is carried by modes that hold 0.88% of the heat capacity, and the carriers' velocities have a median component that way of 1.5 km/s, and their lifetimes a median of 1.1 ps. In the best, those are 0.74%, 2.4 km/s and 1.0 ps.", "By frequency, in steps of 20 cm⁻¹ from zero, the shares of the heat are 12, 26, 26, 20, 9 and 3%, with 4% above 120. By branch, counted from the lowest at each wavevector, the first 6 carry 19, 34, 42, 2, 0 and 0%, and the other 9 together 3%.", "These are the 8 modes with the largest shares of the heat on this mesh of 2,541 wavevectors, each with its number of equivalent wavevectors, its frequency, speed and lifetime, and their joint share: branch 3 at q = (1/11, 0, 0), ×6, 31 cm⁻¹, 4.8 km/s, 4.1 ps, 5.5%; branch 3 at q = (1/11, 0, 1/7), ×6, 29 cm⁻¹, 4.1 km/s, 4.7 ps, 3.8%; branch 3 at q = (0, 0, 1/7), ×2, 13 cm⁻¹, 2.5 km/s, 25 ps, 2.7%; branch 2 at q = (1/11, 0, 0), ×6, 17 cm⁻¹, 2.9 km/s, 5.1 ps, 2.5%; branch 3 at q = (1/11, 1/11, 1/7), ×12, 53 cm⁻¹, 4.3 km/s, 1.4 ps, 2.1%; branch 3 at q = (0, 1/11, 1/7), ×6, 36 cm⁻¹, 4.6 km/s, 2.0 ps, 2.0%; branch 3 at q = (1/11, 1/11, 0), ×6, 50 cm⁻¹, 4.3 km/s, 2.2 ps, 1.8%; branch 2 at q = (0, 1/11, 1/7), ×6, 11 cm⁻¹, 2.6 km/s, 4.9 ps, 1.6%. The modes nearest Γ also stand for the longer waves that the mesh misses, so their shares, and those of the lowest frequencies, depend on the mesh. The four-phonon rates are sampled at random, so the lifetime and share of a mode that is scattered mostly that way can be far off.", "It would be the same with one isotope of each element, and the same by relaxation times, which treat every collision as resisting the flow. Tunnelling between modes gives 55% of it, or 0.50 W/(m K), which is left out of the shares of the heat above. Our own correction for the longest sound waves, which phono3py's mesh samples poorly, gives 4% of the conductivity. In grains of 100 nm, whose walls scatter every phonon, it is 0.88 W/(m K), or 97% as much. That includes 0.50 W/(m K) of tunnelling, which was calculated again with the walls' scattering added to the modes' widths. Of the heat in those grains, tunnelling aside, half is carried below 53 cm⁻¹ and nine tenths below 96, and the lowest three branches carry 94%. With tunnelling, the conductivity within such a grain is 1.15 W/(m K) along a, 1.15 along b and 0.35 along c. Tunnelling isn't calculated again for the mean value with one isotope of each element, but is held at 0.50 W/(m K). No value is given without four-phonon scattering, since it came out over three times as high or unphysical, as can happen where a mode has almost no three-phonon decay on the mesh.", "By the fitted force constants, the lowest optical mode at Γ is 124 cm⁻¹, moving the atoms mostly perpendicular to c, with 100% of its kinetic energy on O; and the lowest mode of the waves that double the cell, at q = (0, 1/2, 1), is 58 cm⁻¹, moving the atoms mostly perpendicular to c, with 51% of its kinetic energy on O, 34% on K and 15% on N. A mode can be low because its atoms are heavy, so these shares needn't show which atom is held most loosely.", "At 300 K its phonons are strongly damped. Heat then also shifts their frequencies, which is left out, and can change the value by a third or more. The widths and the four-phonon share may be too high, and the conductivity too low, since the crystal has stiff bonds, with phonons up to 1459 cm⁻¹, and where such bonds swing, as in a molecular ion, this method can overstate four-phonon scattering.", "A separate calculation of its harmonic spectrum, by frozen waves, found no imaginary mode at its own wavevectors."]}, "run_times": {"this_property": ["Drawing of randomly displaced supercells: 1 s on 4 vCPUs (AMD EPYC).", "r²SCAN single point, 170 runs: from 3 s (20 atoms, 2×2×2 k-mesh) to 14 s (30 atoms, 2×2×2 k-mesh) on 4 vCPUs (AMD EPYC), summing to 19 min.", "r²SCAN DFPT permittivity and Born charges with their ground state (5 atoms, 175 k-points, further k-points of its own for the field's response): 10 s on 4 vCPUs (AMD EPYC).", "phono3py and FourPhonon, phonon Boltzmann transport with three-phonon scattering and randomly sampled four-phonon processes, after a fit of force constants to given forces (5 atoms, 2,541 three-phonon q-points): 2.4 min on 16 vCPUs (Intel Xeon).", "Together these used 1.9 vCPU-hours."]}}